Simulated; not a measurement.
{"formula": "TlBaMnBr5", "space_group": "C2/c", "property": "electric field gradients and quadrupole couplings", "method": {"name": "r²SCAN+U+rVV10 (U = 1.7 eV on Mn)", "program": "dft", "known_error": "In our tests on 74 crystals, none a known magnet or with a U, 83 quadrupole couplings lay typically 10% from the measured ones, but small ones can be far off, and in four salts with nearly degenerate d orbitals Fe's Mössbauer splittings were mostly 1.6 to 3 times too large."}, "notes": ["The gradients are for atoms at rest. Vzz is the tensor's principal value of largest size. A coupling is the size of eQVzz/h, for the isotope's tabulated quadrupole moment Q (Stone, IAEA, INDC(NDS)-0833, 2021). A site's number counts its element's sites in the structure's order.", "Spin–orbit coupling is left out, which can move the gradients at and beside Tl. In our tests it moved some heavy elements' by next to nothing, and Bi's in Bi₂Se₃ by over half.", "We haven't compared a gradient at Tl with measurement, so the known error doesn't cover it.", "The gradients are those of the magnetic state, whose order, uneven filling of the orbitals or slight distortion can give a site a gradient or an asymmetry that the structure's symmetry forbids. Where it makes a site's atoms differ, the largest is given. An NQR line leaves out the hyperfine field of that order, which would split it.", "The remaining notes are on the crystal's structure and ground state.", "In our tests on five chlorides and bromides, the gap in r²SCAN with a U was up to 1.5 eV too narrow.", "With spin–orbit coupling a gap in r²SCAN+U+rVV10 is usually too narrow, so it needn't be nearer the real one than the gap without.", "r²SCAN+U+rVV10 can choose the wrong magnetic order, or give one to a crystal that really has none."], "caution": "Some of these results are doubtful; see the notes after them.", "structure": {"cell": {"a": 9.517, "b": 13.19, "c": 10.412, "beta": 109.88}, "sites": [["Tl", "4e", 0, 0.365, 0.25], ["Ba", "4a", 0, 0, 0], ["Mn", "4e", 0, 0.6811, 0.25], ["Br", "4e", 0, 0.1258, 0.25], ["Br", "8f", 0.1482, 0.206, 0.6493], ["Br", "8f", 0.1568, 0.4266, 0.9479]], "relaxed_in": "r²SCAN+U+rVV10 (U = 1.7 eV on Mn)", "starting_structure": "a calculated one from the Alexandria database"}, "values": {"sites": {"Tl": {"Vzz_1e21_V_per_m2": 14.2, "asymmetry": 0.45}, "Ba": {"Vzz_1e21_V_per_m2": -8.97, "asymmetry": 0.38, "isotope": "137Ba", "quadrupole_coupling_size_MHz": 51.2, "highest_NQR_line_MHz": 26.2}, "Mn": {"Vzz_1e21_V_per_m2": 1.09, "asymmetry": 0.65, "isotope": "55Mn", "quadrupole_coupling_size_MHz": 8.69, "highest_NQR_line_MHz": 2.43}, "Br1": {"Vzz_1e21_V_per_m2": 6.62, "asymmetry": 0.88, "Vzz_axis": "along b (towards a neighbouring Tl)", "isotope": "79Br", "quadrupole_coupling_size_MHz": 49.4, "highest_NQR_line_MHz": 27.7}, "Br2": {"Vzz_1e21_V_per_m2": 15.4, "asymmetry": 0.25, "Vzz_axis": "towards a neighbouring Mn", "isotope": "79Br", "quadrupole_coupling_size_MHz": 115, "highest_NQR_line_MHz": 58.2}, "Br3": {"Vzz_1e21_V_per_m2": 13.8, "asymmetry": 0.18, "Vzz_axis": "towards a neighbouring Mn", "isotope": "79Br", "quadrupole_coupling_size_MHz": 103, "highest_NQR_line_MHz": 51.9}}}, "ground_state": {"method": "r²SCAN+U+rVV10", "program": "dft", "energy_above_hull_meV_per_atom": 131, "magnetic_order": "antiferromagnetic", "kind_of_order_is_decided_in_this_method": false}, "notes_on_the_results": {"notes": ["By Löwdin's projections, Br1's p orbital along the axis of Vzz holds 1.77 electrons, and the two across it 1.84 each on average; Br2's p orbital along the axis of Vzz holds 1.77 electrons, and the two across it 1.88 each on average; Br3's p orbital along the axis of Vzz holds 1.79 electrons, and the two across it 1.87 each on average. These counts move charge from anions to cations, so they compare only between sites with like neighbours, and to about 0.03 electron. In our tests an imbalance of under 0.2 electron followed the gradient poorly.", "Where the asymmetry is near 1, Vzz's sign and axis say little.", "The remaining notes are on the crystal's structure and ground state.", "The magnetic order is undecided, since the lowest states are too close to rank with confidence.", "The gap depends on the order: in r²SCAN+U+rVV10 and on the same k-points, another state, with a net moment of 5.0 μB per formula unit, has a gap that is 0.07 eV narrower."]}, "run_times": {"this_property": ["r²SCAN+U+rVV10 single point with electric field gradients (16 atoms, 84 k-points, spin-polarised): 2.6 min on 16 vCPUs (Intel Xeon).", "r²SCAN+U+rVV10 single point (16 atoms, 84 k-points, spin-polarised): 2.1 min on 16 vCPUs (Intel Xeon).", "Together these used 74 vCPU-minutes."]}}